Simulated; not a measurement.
{"formula": "Pd2Zn3Al2", "space_group": "C2/m", "property": "Bader charges", "method": {"name": "r²SCAN, with Bader's analysis of the density", "program": "our DFT code", "known_error": "In our tests on over 100 crystals, our DFT code's and VASP's mean charges of an element differed by 0.01 e in the median, and by about 0.3 e at most, in perchlorates, where our DFT code's match a calculation with all the electrons."}, "notes": ["Sites are numbered by element in the order of the structure's list, and are given only where an element's atoms differ by 0.05 e or more.", "A Bader charge is not an oxidation state: in a salt it's usually smaller, and in an alloy it also counts how the atoms share the space.", "Our own script averages the atoms' charges, and gives any maximum of the density on a bond between two like atoms of a non-metal or metalloid to those atoms.", "Electrons between the atoms, as in an electride, count as an atom's unless the density has a maximum there."], "structure": {"cell": {"a": 8.796, "b": 3.567, "c": 6.342, "beta": 95.59}, "sites": [["Pd", "4i", 0.4208, 0, 0.2905], ["Zn", "2a", 0, 0, 0], ["Zn", "4i", 0.2889, 0, 0.8648], ["Al", "4i", 0.1366, 0, 0.4201]], "relaxed_in": "r²SCAN", "starting_structure": "a calculated one from the Alexandria database"}, "values": {"mean_charges_e": {"Pd": -1.56, "Zn": 0.07, "Al": 1.45}, "charges_of_unlike_sites_e": {"Zn1": 0.17, "Zn2": 0.02}, "mean_basin_volumes_Å3": {"Pd": 21.2, "Zn": 13.2, "Al": 8.4}}, "ground_state": {"method": "r²SCAN", "program": "our DFT code", "energy_above_hull_meV_per_atom": 51, "magnetic_order": "none"}, "run_times": {"this_property": ["Our DFT code, r²SCAN single point with Bader charges (7 atoms, 960 k-points): 10 s on 16 vCPUs (AMD EPYC)."]}}